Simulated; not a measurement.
{"step": "RhCl(PF3)* → RhCl* + PF3*", "covered_by": "N*, 6 in the cell, or 6.0 a nm²", "face": "Rh(111)", "about": "Part of a network of reactions for the thermal atomic layer deposition of Rh on itself. The slab was cut from the crystal at rev-vdW-DF2's lattice (a = 3.811 Å), and is 6.6 Å thick, with its lowest 50% of atoms held. In rev-vdW-DF2's tests of this slab with Cl, CO and an adatom, a finer k-mesh than the energies' moved an energy of adsorption by up to 0.01 eV (0.6%), a wider cell (where the site was the same) by 0.04 eV (2.1%), and more held layers by 0.06 eV (3.0%), where the percentages are of those energies' mean size. The clean slab has no moment in rev-vdW-DF2, but r²SCAN+rVV10 has a magnetic state that is 3 meV an atom lower, which isn't used.", "method": "Plane-wave PAW DFT in our DFT code. rev-vdW-DF2 made the structures and vibrations, from starts that learned potentials proposed, and r²SCAN+rVV10, optB88-vdW and RPBE are single points on those structures. optB88-vdW is close kin to rev-vdW-DF2, so their agreement shows little. RPBE has no dispersion, so it binds large fragments too weakly, to the slab and to each other. A star marks what is adsorbed. Energies are electronic, with no zero-point energy unless they say so. PET-MAD ran with D3 dispersion. The slab is Rh64, with its lowest 32 atoms held, in a cell of 1.01 nm² by 25 Å, with a dipole correction. Its k-mesh is 2×2 shifted for structures and 3×3 shifted for energies, which are extrapolated from a Gaussian smearing of 0.2 eV. Each energy had a search for lower electronic states. rev-vdW-DF2's also tested for a magnet, and the other methods have spin only where it found one. In a bond or a structure the slab's atoms are marked (s) and the layer's (l), and z is from the slab's highest atom under the layer alone. Atoms count as bonded within 1.22 times the sum of their covalent radii plus 0.1 Å, and hollows of different stacking aren't told apart. Wavenumbers are with the slab held still, so by the reduced mass the stretch of a bond to one of its atoms is too low, by up to about half where that atom is much the lighter. The layer is held still too, so the stretch of a heavy atom's bond to one of its light atoms can be several times too low. The layer's copies are spectators, and whatever the equation names is added to them. Every structure has that same count, which stay whole on the slab but are arranged anew, and its energy is taken against the layer alone, as its own search arranged it, which needn't be the lowest way. What is added can squeeze the spectators into the rest of a small cell, which can cost more than on a wide face at this coverage. Only a metal atom that is added, bare or in a complex, may bond to spectators, and not if one of its ligands is their like. Any other bond to one counts as another species, and so as another step. Whether such a layer would form, or last at a process's temperature, isn't tested here. Each reactant and product is at its lowest found, in a cell of its own with the whole layer.", "the_layer_alone_in_rev-vdW-DF2": {"copies_by_their_bonds": {"N to 3 Rh": 6}}, "search": "The learned potential PET-MAD began 18 scans and 40 guesses with the bonds half made, tried tops in 112 further arrangements of the spectators, and refined the lowest. DFT tried 2 of its lowest paths, and a lower one may exist. Moves between sites, of the spectators too, are taken to be faster than the step.", "known_errors": ["Against 15 barriers of small molecules on Ru, Rh, Ir and NiAl, derived from measurements (three are those of functionals that match molecular beams, one of them RPBE), the mean absolute error was 0.41 eV (46% of the mean size) in rev-vdW-DF2, 0.50 (55%) in r²SCAN+rVV10, 0.35 (39%) in optB88-vdW and 0.16 (18%) in RPBE. On average rev-vdW-DF2 put the 7 from the gas 0.56 eV (77%) too low, the 5 splittings on the surface 0.29 eV (31%) too low and the 3 recombinations 0.28 eV (22%) too high. In rev-vdW-DF2, 29 differences between them of over 0.2 eV (0.87 on average) were 58% off, and 86% had the right sign. So rev-vdW-DF2 missed our pass mark (0.2 eV and 25%, with differences under 50% off and 85% right in sign). RPBE met it. Trends between faces are barely tested. No measured case had a halogen, a precursor or a large ligand, or was on Mo or a silicide.", "In all 26 whole reactions that were checked against tabulated enthalpies (of metal halides, carbonyls and RuO₄), all four methods put the way from the gaseous precursor to the film too far uphill, by a mean 1.6 to 1.9 eV a molecule (47% to 57% of the mean size). Their spread doesn't show this error, and how it's shared among the steps is unknown.", "That check is of clean faces. Among spectators only two values were checked, water's binding among O on Ru and CO's barrier to burning among O on Rh (with 0.44 of a layer, against the measured 0.5), and the mean absolute error was 0.18 eV (20% of the mean size) in rev-vdW-DF2, 0.33 (37%) in r²SCAN+rVV10, 0.18 (21%) in optB88-vdW and 0.27 (30%) in RPBE. These are too few for a pass.", "A lower arrangement may exist. A fragment that is no step's reactant has seldom had such a start.", "Of 161 random states and tops on covered faces, a search twice as long from another seed found one lower by over 0.1 eV for 29 (18%), by 1.12 eV at most, and only a higher one for 25. It found one for 1 of the 2 that had none.", "In 14 random cases with no spin in the narrower cells, VASP's r²SCAN+rVV10 gave the saddles' heights over their two ends within 0.008 eV of this program's on average (1.0% of their mean size), and 0.04 eV at worst."], "outcome": "The top is a saddle that was converged on DFT's forces, with a negative curvature along its mode. DFT relaxations from its two sides gave the structures before and after it. Those could stop at 0.05 eV/Å, so either may be a shelf and no true minimum.", "top_above_the_reactants_eV": {"covered": {"rev-vdW-DF2": 1.15, "r²SCAN+rVV10": 1.07, "optB88-vdW": 1.17, "RPBE": 1.45, "range": "0.38 eV, 31% of their mean size (0.10 eV without RPBE)"}, "clean": {"rev-vdW-DF2": 0.46, "r²SCAN+rVV10": 0.5, "optB88-vdW": 0.46, "RPBE": 0.53}}, "top_above_the_products_eV": {"covered": {"rev-vdW-DF2": 1.25, "r²SCAN+rVV10": 1.26, "optB88-vdW": 1.26, "RPBE": 1.28, "range": "0.03 eV, 2% of their mean size (0.01 eV without RPBE)"}, "clean": {"rev-vdW-DF2": 0.23, "r²SCAN+rVV10": 0.21, "optB88-vdW": 0.26, "RPBE": 0.36}}, "reaction_energy_eV": {"covered": {"rev-vdW-DF2": -0.1, "r²SCAN+rVV10": -0.19, "optB88-vdW": -0.09, "RPBE": 0.17, "range": "0.36 eV, 262% of their mean size (0.10 eV without RPBE)", "signs": "differ, but only by RPBE's"}, "clean": {"rev-vdW-DF2": 0.23, "r²SCAN+rVV10": 0.29, "optB88-vdW": 0.2, "RPBE": 0.17}}, "rise_of_the_top_from_the_clean_face_eV": {"rev-vdW-DF2": 1.04, "r²SCAN+rVV10": 1.14, "optB88-vdW": 1.03, "RPBE": 1.19, "range": "0.16 eV, 15% of their mean size (0.11 eV without RPBE)", "signs": "agree"}, "rates": {"about": "By transition-state theory, at kT/h over the highest in free energy of the top and the two sides, with no tunnelling, diffusion or count of equivalent paths. Where two fragments meet, a constant is per site, and is to be multiplied by both coverages. The adsorbate's atoms vibrate harmonically on a rigid slab, with imaginary modes and those under 50 cm⁻¹ raised to that, which understates the entropy of what is loosely bound. They leave out the layer's own vibrations and the entropy of its arrangements.", "°C": [200, 300, 400], "forward": {"rev-vdW-DF2_zero_point_change_to_the_top_eV": -0.02, "rev-vdW-DF2_prefactor_over_the_top_at_300_°C_per_s": "2.4e+12", "log10_rate_constant_per_s": {"rev-vdW-DF2": [0.4, 2.5, 4.0], "r²SCAN+rVV10": [1.2, 3.1, 4.5], "optB88-vdW": [0.1, 2.3, 3.8], "RPBE": [-2.8, -0.1, 1.7], "range": [4.0, 3.2, 2.8], "range_without_RPBE": [1.1, 0.8, 0.7]}}, "backward": {"rev-vdW-DF2_zero_point_change_to_the_top_eV": -0.02, "rev-vdW-DF2_prefactor_over_the_top_at_300_°C_per_s": "1.7e+12", "log10_rate_constant_per_s": {"rev-vdW-DF2": [-0.9, 1.4, 3.0], "r²SCAN+rVV10": [-1.1, 1.3, 2.9], "optB88-vdW": [-1.1, 1.3, 2.9], "RPBE": [-1.2, 1.2, 2.8], "range": [0.3, 0.2, 0.2], "range_without_RPBE": [0.2, 0.1, 0.1]}}}, "in_rev-vdW-DF2": {"apart": {"RhCl(PF3)*": "Rh to 2 Rh; Cl to 1 Rh; Rh to a spectator's N", "RhCl*": "Rh to 3 Rh; Cl to 1 Rh; Rh to a spectator's N (×2)", "PF3*": "P to 1 Rh"}, "along_the_path": {"before": {"eV_against_the_top_on_the_structures_mesh": -1.1, "parting_Rh1–P4_Å": 2.18, "bonded": "Rh to 2 Rh; Cl to 1 Rh; Rh to a spectator's N"}, "top": {"eV_against_the_top_on_the_structures_mesh": 0.0, "parting_Rh1–P4_Å": 2.38, "bonded": "Rh to 3 Rh; Cl to 1 Rh; P to 1 Rh; Rh to a spectator's N"}, "after": {"eV_against_the_top_on_the_structures_mesh": -0.57, "parting_Rh1–P4_Å": 4.03, "bonded": "Rh to 3 Rh; Cl to 1 Rh; P to 3 Rh; Rh to a spectator's N"}}, "at_the_top": {"bonds_to_the_slab_Å": {"Rh1–Rh(s)": [2.65, 2.67, 2.73], "Cl2–Rh(s)": [2.45], "P4–Rh(s)": [2.39]}, "own_bonds_Å": {"Rh1–Cl2": 2.37, "Rh1–P4": 2.38, "F3–P4": 1.61, "P4–F5": 1.57, "P4–F6": 1.59}, "bader_charge_e": 0.11, "bader_charges_e": {"Rh1": 0.47, "Cl2": -0.39, "F3": -0.77, "P4": 2.39, "F5": -0.79, "F6": -0.79}, "work_function_eV": {"the_layer_alone": 6.04, "with_it": 5.81}, "wavenumbers_cm-1": "63i 56 61 66 79 110 151 163 180 196 201 266 316 373 477 728 773 846", "to_the_nearest_spectators_Å": ["Rh1–N(l) 1.94", "Rh1–N(l) 2.88", "Cl2–N(l) 3.61"], "structure_Å": "Rh1 0.00 0.00 1.98; Cl2 -2.03 1.18 2.24; F3 1.62 -0.95 3.96; P4 1.69 -1.60 2.49; F5 1.11 -3.01 2.84; F6 3.24 -1.92 2.67; Rh(s) 0.28 1.45 -0.30; Rh(s) 1.70 -0.99 0.17; Rh(s) -1.09 -0.94 -0.24; Rh(s) -2.36 1.36 -0.18; N(l) 1.46 0.87 1.06; N(l) -1.01 -2.48 0.91; N(l) -2.39 4.49 0.83"}}, "run_times": ["a search for a fragment's layers with the learned potential PET-MAD (84 atoms): 974 s on 16 vCPUs (AMD EPYC).", "anneals by molecular dynamics, and relaxations with a learned potential, and not DFT (70 atoms): 98 s on one shared H100.", "relaxations with a learned potential, and not DFT (70 atoms): 1 s on one shared H100.", "rev-vdW-DF2 relaxation of a slab in our DFT code, 5 runs (70 atoms): 39 to 56 s each on 16 vCPUs (AMD EPYC).", "rev-vdW-DF2 single point on a slab in our DFT code, with a search for lower electronic states, 4 runs (70 to 76 atoms): 27 to 852 s each on 16 vCPUs (AMD EPYC, Intel Xeon).", "a search for a fragment's poses with the learned potential PET-MAD (70 atoms): 612 s on 16 vCPUs (AMD EPYC).", "a search for a step's saddles with the learned potential PET-MAD, 2 runs (70 to 76 atoms): 1,124 to 2,356 s each on 16 vCPUs (AMD EPYC, Intel Xeon).", "a search for a fragment's poses among spectators with the learned potential PET-MAD (76 atoms): 201 s on 16 vCPUs (Intel Xeon).", "rev-vdW-DF2 search for a saddle and its ends in our DFT code, with the learned potential PET-MAD choosing the steps, 3 runs (76 atoms): 1,001 to 3,813 s each on 16 vCPUs (AMD EPYC, Intel Xeon).", "r²SCAN+rVV10 single point on a slab in our DFT code, with a search for lower electronic states, 2 runs (70 to 76 atoms): 491 to 507 s each on 16 vCPUs (Intel Xeon).", "optB88-vdW single point on a slab in our DFT code, with a search for lower electronic states, 2 runs (70 to 76 atoms): 40 to 46 s each on 16 vCPUs (AMD EPYC).", "RPBE single point on a slab in our DFT code, with a search for lower electronic states, 2 runs (70 to 76 atoms): 46 to 114 s each on 16 vCPUs (AMD EPYC, Intel Xeon).", "rev-vdW-DF2 force constants of an adsorbate by finite differences in our DFT code (76 atoms): 457 s on 16 vCPUs (AMD EPYC)."]}